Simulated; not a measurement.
{"formula": "Eu9MgB20O41S2", "space_group": "P6_3/m", "property": "the elastic constants, and the bulk, shear and Young's moduli", "method": {"name": "small strains, starting from the crystal as relaxed in r²SCAN+rVV10", "program": "our DFT code", "run_in": "r²SCAN+rVV10", "as_run": ["Our DFT code strained the relaxed crystal, in r²SCAN+rVV10."], "in_general": "The cell is strained slightly along each independent direction, its atoms are relaxed, and the elastic constants are read from the stresses, in the ground state's own method and magnetic order. The moduli are Hill's means for a dense polycrystal at 0 K. They say how a perfect crystal gives at first, and nothing of when it yields or breaks. Our DFT code, VASP or ABINIT gives the forces and stresses, and our own scripts fit the constants to them. Outside our DFT code they also relax the atoms, and they correct VASP's stress for its cutoff.", "caveats": ["The ground state's runs didn't search the filling of the open d or f shell, so a state of lower energy, perhaps with a gap, may have been missed."]}, "notes": ["Our DFT code strained the relaxed crystal, in r²SCAN+rVV10."], "values": {"bulk_modulus_in_GPa": null, "shear_modulus_in_GPa": null, "Young's_modulus_in_GPa": null}, "structure": {"cell": {"a": 8.241, "c": 24.933}, "sites": [["Eu", "6h", 0.0843, 0.3156, 0.25], ["Eu", "12i", 0.1074, 0.7686, 0.6018], ["Mg", "2b", 0, 0, 0], ["B", "4f", "1/3", "2/3", 0.5289], ["B", "12i", 0.1363, 0.5012, 0.7], ["B", "12i", 0.1329, 0.7265, 0.0392], ["B", "12i", 0.1449, 0.6281, 0.1345], ["O", "4f", "1/3", "2/3", 0.5864], ["O", "6h", 0.4179, 0.3918, 0.25], ["O", "12i", 0.0276, 0.3982, 0.6547], ["O", "12i", 0.0779, 0.8521, 0.053], ["O", "12i", 0.1167, 0.5934, 0.0755], ["O", "12i", 0.1788, 0.6967, 0.6969], ["O", "12i", 0.1856, 0.4811, 0.1525], ["O", "12i", 0.2008, 0.729, 0.5115], ["S", "4e", 0, 0, 0.1806]], "relaxed_in": "r²SCAN+rVV10", "starting_structure": "a measured one from the Crystallography Open Database"}, "notes_on_the_results": {"notes": ["Stiffness: no result. A strained cell's electrons did not reach self-consistency."]}, "run_times": {"this_calculation": ["Our DFT code, r²SCAN+rVV10 relaxation in a fixed cell for the elastic constants, with its SCF unconverged (146 atoms, 50 k-points, spin-polarised): 50 min on 16 vCPUs (Intel Xeon).", "Our DFT code, r²SCAN+rVV10 relaxation in a fixed cell for the elastic constants, with its SCF unconverged, 7 runs (146 atoms, 50 k-points, spin-polarised): 40 min to 2.2 h each on 32 vCPUs, summing to 10 h.", "Our DFT code, r²SCAN+rVV10 relaxation in a fixed cell for the elastic constants, 2 runs (146 atoms, 50 k-points, spin-polarised, 9 steps): 76 min to 1.8 h each on 16 vCPUs.", "Together these used 387 vCPU-hours."]}}